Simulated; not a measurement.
{"property": "core-level binding energies and their shifts (XPS)", "surface": "amorphous Si₃N₄ with 4.3 NH₂ and 4.3 NH per nm²", "species": "O3 (ozone), adsorbed whole. 1 of its O is bonded to 1 Si of the surface; 1 of its O is bonded to 1 N of the surface.", "structure_from": "r²SCAN+rVV10 in our DFT code relaxed it, after a search with a learned potential. It's the lowest structure found in which the adsorbate stays whole, but the search also met a lower product of a reaction. In that functional it lies at -1.44 eV from the clean slab and the free adsorbate.", "series": ["Core levels after adsorption of oxidants on amorphous Si₃N₄ with 4.3 NH₂ and 4.3 NH per nm², changing the oxidant", "Core levels after adsorption of O3 on NHx-ended silicon nitride, changing its form and face"], "slab": "The slab was cut from a glass that learned NEP potentials quenched from the melt, and that r²SCAN+rVV10 relaxed to zero stress. Its lower part is held, and the cut bonds there are capped with H. The learned PET-MAD-S 1.6 annealed both the glass and the slab's top, and r²SCAN+rVV10 then chose among several forms. Here its cell has 31 Si, 46 N, 28 H and 3 O in all, on 1.16 nm², which makes 0.86 of the added species per nm². This is one patch of 1.2 nm² of one glass, whose sites differ from each other and from other patches'. Its top has tetrahedra that share an edge, which may be unusually reactive. The clean face is metastable, as a rearranged form of a slab of 105 atoms lies about 2.9 eV lower in r²SCAN+rVV10.", "definition": "A binding energy is the energy that takes one electron out of that atom's core shell, with the other electrons relaxed and the nuclei held, as in the main line of an X-ray photoelectron spectrum (XPS). It counts from the clean face's vacuum level, with the substrate's own lines held where they are on the clean face, as spectra are aligned in practice. A measured spectrum counts from the sample's Fermi level, and so lies several eV lower, so it's the distances between the lines here, the substrate's included, that compare with one. A shift is this line less the other, so that a positive one is a higher binding energy. Its initial-state part is the change in the depth of the shell's Kohn–Sham level without a hole, and its final-state part is the rest, which is negative where the hole is better screened. Satellites, multiplets and vibrations are left out.", "method": "Plane-wave PAW DFT in VASP 6.6.1, in r²SCAN, HSE06 and PBEsol, all on that one structure, with a cutoff of 450 eV, real-space projectors, Gaussian smearing of 0.05 eV, the Γ point, and the Coulomb kernel cut off across the vacuum. The PAW files are Si_GW, N_GW, H and O. Each energy is the difference of two self-consistent total energies, with and without the hole (ΔSCF). The hole is spherical and has no spin, and the rest of the core is frozen. The runs have no spin. The electron leaves the slab. Our own classical correction turns the thin slab, with a hole in every cell, into a thick solid with one hole. It treats the hole as a charge in a layered dielectric (after Komsa and Pasquarello, Phys. Rev. Lett. 110, 095505, 2013), whose permittivity is the slab's own answer to a field in r²SCAN. With a hole the bands' fillings are held, with few or no empty bands, so VASP's warnings of too few bands and of their order are expected. The energy is minimised until a step gains under 3 meV, or for at most 16 steps (twice, if those still gain over 30), in PBEsol from the ground state's orbitals, and then in each other functional from the last one's. That aims at the state which grows out of the ground state, though where the hole pulls an empty level down, electrons can drift into it. Charges are Bader's, from critic2, and count the hole's own. They're only a rough guide to a shift, since a hole makes its atom's basin swell, and the border between two atoms of one element moves easily. So a species' gain of Bader electrons overstates what the hole draws from the slab, most of all where its atom is bonded to the surface. A bond here is a distance within about 0.4 Å of the sum of two covalent radii.", "scale": "The calculation gives only differences, so each functional is made to match one measured line of each element, which no shift depends on: O 1s at 539.9 eV in H2O gas (as given by Ozaki et al., 2016); Si 2p3/2 at 107.1 eV in SiH4 gas (our estimate from the 107.3 eV that Ozaki et al., 2016 give for Si 2p, which we take for the doublet's centre); N 1s at 405.52 eV in NH3 gas (as given by Jana and Herbert, 2023).", "known_errors": "Our lab check was on OH, water and small molecules on oxides, half of them on TiO₂. r²SCAN missed 14 measured shifts between two lines of one element in one sample by 0.30 eV on average, or 11% of their mean size (HSE06 by 0.31 eV and PBEsol by 0.29 eV), and by 1.1 at most, and had the right sign in 14 of the 14 of 0.2 eV or more. It missed 4 distances between lines of unlike elements by 0.34 eV on average, or 0.16% (HSE06 by 0.26 eV and PBEsol by 0.53 eV), and by 0.5 at most. That met our own marks. It had no case like this one, with such a species on this sort of substrate, so these values' errors may be larger. On the molecules by which we chose the PAW files, r²SCAN's shifts differed on average from those of all-electron PySCF, whose whole core relaxes, by 0.03 eV for O (2%; 8 molecules; 0.05 eV in the final-state part alone), 0.18 eV for Si (7%; 6 molecules; 0.11 eV in the final-state part alone) and 0.04 eV for N (1%; 8 molecules; 0.02 eV in the final-state part alone). In tests on a few insulators and semiconductors, a line moved by 0.03 eV on average and 0.16 at most with the holes twice as far apart, at the same coverage (21 holes, in PBEsol); by 0.03 eV on average and 0.10 at most with a thicker slab (9 holes, in PBEsol); by 0.01 eV on average and 0.08 at most with a finer k-mesh (15 holes, in PBEsol); by 0.03 eV on average and 0.13 at most with a cutoff of 600 eV and exact projectors (9 holes, in r²SCAN). Between our thin slabs of one compound, the distance of the substrate's own lines from each other varies by up to about 0.4 eV (0.7 in SrTiO₃). No shift of a surface species from a free molecule was checked against measurements, and such a one also has the error of the face's vacuum level. The lines are for this coverage, and include the field of the species in the other cells. In three PBEsol tests outside metals, a quarter of the coverage moved a line by 0.14 to 0.37 eV, or 14 to 27% of the species' change to the vacuum level. A line also depends on its structure: bonds 0.02 Å shorter moved one molecule's Hf 4f by 0.22 eV.", "substrate": {"about": "Its own lines are of a hole on one atom near the clean slab's middle, which is only 5 Å under its outermost atoms, moved by their initial-state shifts to the mean of that element's atoms there.", "binding_energy_eV": {"Si 2p3/2": {"r²SCAN": 105.23, "HSE06": 105.27, "PBEsol": 105.11}, "N 1s": {"r²SCAN": 401.02, "HSE06": 401.07, "PBEsol": 401.17}}, "standard_deviation_of_those_atoms'_levels_in_r²SCAN_eV": {"Si": 0.29, "N": 0.36}, "electronic_permittivity_in_the_slab's_middle_in_r²SCAN": 4.1, "change_of_the_vacuum_level_from_the_clean_face's_in_r²SCAN_eV": 0.46}, "lines": [{"line": "O 1s", "atom": "O1", "which_is": "O in O3, bonded to O, and to Si of the surface", "atoms_like_it_with_itself": 1, "bond_lengths_ang": {"O": [1.39], "surface Si": [1.79]}, "height_over_the_clean_face's_outermost_heavy_atom_ang": -0.3, "doubt": "Its energy was slow to settle, probably as electrons drifted into a level that the hole pulls down. So every functional's value may include some or all of that transfer, and a measured line may be split, or lie higher. ", "binding_energy_eV": {"r²SCAN": 536.56, "HSE06": 536.64, "PBEsol": 536.63}, "shifts": [{"from": "free O3's O bonded to O", "eV": {"r²SCAN": -5.19, "HSE06": -5.12, "PBEsol": -5.14}, "initial-state_part_in_r²SCAN_eV": -3.0, "final-state_part_in_r²SCAN_eV": -2.19}], "in_r²SCAN": {"bader_charge_without_and_with_the_hole_e": [-0.69, -0.38], "species'_gain_of_bader_electrons_with_the_hole": 0.35, "correction_for_the_hole's_images_already_included_eV": 2.38}}, {"line": "O 1s", "atom": "O2", "which_is": "O in O3, bonded to O, and to N of the surface", "atoms_like_it_with_itself": 1, "bond_lengths_ang": {"O": [1.53], "surface N": [1.43]}, "height_over_the_clean_face's_outermost_heavy_atom_ang": -0.2, "doubt": "Its energy was slow to settle, probably as electrons drifted into a level that the hole pulls down. So every functional's value may include some or all of that transfer, and a measured line may be split, or lie higher. ", "binding_energy_eV": {"r²SCAN": 537.3, "HSE06": 537.6, "PBEsol": 537.37}, "shifts": [{"from": "free O3's O bonded to O", "eV": {"r²SCAN": -4.45, "HSE06": -4.15, "PBEsol": -4.41}, "initial-state_part_in_r²SCAN_eV": -1.33, "final-state_part_in_r²SCAN_eV": -3.12}], "in_r²SCAN": {"bader_charge_without_and_with_the_hole_e": [-0.3, -0.21], "species'_gain_of_bader_electrons_with_the_hole": 0.62, "correction_for_the_hole's_images_already_included_eV": 2.3}}, {"line": "O 1s", "atom": "O3", "which_is": "O in O3, bonded to 2 O", "atoms_like_it_with_itself": 1, "bond_lengths_ang": {"O": [1.39, 1.53]}, "height_over_the_clean_face's_outermost_heavy_atom_ang": 0.6, "rerun": "So r²SCAN and HSE06 were run again from r²SCAN's own ground state, which stops sooner, with less of that transfer, and those are the values here. Where a transfer is real, the first value may be the better one. PBEsol's correction for the images takes the new dipole too. At first r²SCAN gave 537.64 eV.", "doubt": "Its energy was slow to settle, probably as electrons drifted into a level that the hole pulls down. So every functional's value may include some or all of that transfer, and a measured line may be split, or lie higher. ", "binding_energy_eV": {"r²SCAN": 537.91, "HSE06": 538.13, "PBEsol": 537.85}, "shifts": [{"from": "free O3's O bonded to 2 O", "eV": {"r²SCAN": -9.38, "HSE06": -9.39, "PBEsol": -9.4}, "initial-state_part_in_r²SCAN_eV": -6.04, "final-state_part_in_r²SCAN_eV": -3.34}], "in_r²SCAN": {"bader_charge_without_and_with_the_hole_e": [-0.09, -0.01], "species'_gain_of_bader_electrons_with_the_hole": 0.53, "correction_for_the_hole's_images_already_included_eV": 2.35}}, {"line": "Si 2p3/2", "atom": "Si4", "which_is": "surface Si bonded to 4 N, and to O of the species", "atoms_like_it_with_itself": 1, "bond_lengths_ang": {"N": [1.74, 1.78, 1.87, 1.94], "species O": [1.79]}, "height_over_the_clean_face's_outermost_heavy_atom_ang": -1.7, "binding_energy_eV": {"r²SCAN": 105.62, "HSE06": 105.69, "PBEsol": 105.46}, "shifts": [{"from": "the substrate's own line", "eV": {"r²SCAN": 0.38, "HSE06": 0.42, "PBEsol": 0.35}, "initial-state_part_in_r²SCAN_eV": 0.36, "final-state_part_in_r²SCAN_eV": 0.02}], "in_r²SCAN": {"bader_charge_without_and_with_the_hole_e": [3.07, 2.89], "correction_for_the_hole's_images_already_included_eV": 2.25}}, {"line": "N 1s", "atom": "N5", "which_is": "surface N bonded to 3 Si, and to O of the species", "atoms_like_it_with_itself": 1, "bond_lengths_ang": {"Si": [1.86, 1.91, 1.94], "species O": [1.43]}, "height_over_the_clean_face's_outermost_heavy_atom_ang": -1.5, "binding_energy_eV": {"r²SCAN": 404.0, "HSE06": 404.15, "PBEsol": 404.05}, "shifts": [{"from": "the substrate's own line", "eV": {"r²SCAN": 2.98, "HSE06": 3.08, "PBEsol": 2.89}, "initial-state_part_in_r²SCAN_eV": 3.13, "final-state_part_in_r²SCAN_eV": -0.15}], "in_r²SCAN": {"bader_charge_without_and_with_the_hole_e": [-1.36, -1.11], "correction_for_the_hole's_images_already_included_eV": 2.29}}], "agreement_of_the_functionals": {"shifts_whose_sign_they_agree_on": 5, "shifts_whose_sign_they_disagree_on": 0, "their_mean_span": "0.13 eV, or 3% of the shifts' mean size"}, "clean_face's_top_atoms'_binding_energies_in_r²SCAN_eV": ["N bonded to 2 H and Si, 1.0 Å deep: 402.50", "Si bonded to 4 N, 2.6 Å deep: 105.38", "N bonded to H and 2 Si, 2.2 Å deep: 401.38", "N bonded to 3 Si, 3.2 Å deep: 400.43", "N bonded to 3 Si, 3.0 Å deep: 401.13"], "structure": {"about": "In Å, with z along the outward normal. The atoms with lines are numbered, and the rest of the species and the slab's nearest atoms follow.", "cell_ang": [[10.728, 0.0, 0.0], [0.593, 10.854, 0.0], [0.0, 0.0, 20.0]], "atoms": ["O1 0.00 0.00 0.00", "O2 0.39 2.26 0.02", "O3 -0.14 1.09 0.85", "Si4 -1.06 0.35 -1.40", "N5 -0.26 2.11 -1.25", "N -2.54 -0.10 -0.59", "N -0.25 -0.86 -2.42", "Si 1.17 1.90 -2.42", "N -2.24 0.93 -2.74", "Si -1.52 3.53 -1.36", "H -1.27 3.63 0.96", "H -2.55 -0.73 0.19", "Si -3.38 -0.20 -2.09", "N 0.09 1.78 -3.75", "H 2.30 0.32 -1.06", "N -0.50 4.78 -1.97", "N -2.00 3.74 0.26", "N 2.06 3.34 -2.37", "N 2.01 0.48 -2.02", "Si -1.34 -1.72 -3.48", "N -2.92 -1.70 -2.84", "Si 1.40 -0.87 -2.95", "Si 0.94 4.52 -2.94", "N -2.98 3.46 -2.33", "H -2.81 3.20 0.53", "H -1.97 -2.82 -0.54", "Si -2.85 2.28 -3.62", "H 2.77 4.74 -0.10"]}, "run_times": ["the ground state of a slab in VASP, in PBEsol and then r²SCAN and then HSE06, with its answer to a field (108 atoms): 1,150 s on 16 vCPUs (AMD EPYC).", "a core hole of a slab in VASP, in PBEsol and then r²SCAN and then HSE06, 5 runs (108 atoms): 337 to 549 s each on 16 vCPUs (AMD EPYC, Intel Xeon).", "a core hole of a slab in VASP, in r²SCAN and then HSE06 (108 atoms): 640 s on 16 vCPUs (Intel Xeon)."]}